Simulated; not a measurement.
{"formula": "K2AgPSe4", "space_group": "Fddd", "property": "electric field gradients and quadrupole couplings", "method": {"name": "r²SCAN+rVV10", "program": "dft", "known_error": "In our tests on 74 crystals, 83 quadrupole couplings of various elements lay typically 10% from the measured ones, and within 25% four times in five, though small ones can be far off."}, "notes": ["The gradients are for atoms at rest. Vzz is the tensor's principal value of largest size. A coupling is the size of eQVzz/h, for the isotope's tabulated quadrupole moment Q (Stone, IAEA, INDC(NDS)-0833, 2021).", "The remaining notes are on the crystal's structure and ground state.", "r²SCAN+rVV10 puts Cu's and Ag's filled d levels too high, so such a compound's gap is typically 0.6 to 1.1 eV too narrow, and can close."], "structure": {"origin_choice": 2, "cell": {"a": 6.545, "b": 12.809, "c": 21.884}, "sites": [["K", "16g", 0.125, 0.125, 0.4397], ["Ag", "8a", 0.125, 0.125, 0.125], ["P", "8b", 0.125, 0.125, 0.625], ["Se", "32h", 0.0708, 0.275, 0.934]], "relaxed_in": "r²SCAN+rVV10", "starting_structure": "a calculated one, made by putting other elements into a structure from the Materials Project or the Crystallography Open Database and relaxing it with the learned potential PET-OMat"}, "values": {"sites": {"K": {"Vzz_1e21_V_per_m2": -1.64, "asymmetry": 0.36, "Vzz_axis": "along c", "isotope": "39K", "quadrupole_coupling_size_MHz": 2.39, "highest_NQR_line_MHz": 1.22}, "Ag": {"Vzz_1e21_V_per_m2": -3.58, "asymmetry": 0.35}, "P": {"Vzz_1e21_V_per_m2": 0.111, "asymmetry": 0.18}, "Se": {"Vzz_1e21_V_per_m2": 45.8, "asymmetry": 0.32}}}, "ground_state": {"method": "r²SCAN+rVV10", "program": "dft", "energy_above_hull_meV_per_atom": 22, "magnetic_order": "none"}, "run_times": {"this_property": ["r²SCAN+rVV10 single point with electric field gradients (16 atoms, 96 k-points): 20 s on 16 vCPUs (Intel Xeon)."]}}